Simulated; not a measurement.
{"formula": "Sc2RuIn2", "space_group": "I4/mmm", "property": "Bader charges", "method": {"name": "r²SCAN, with Bader's analysis of the density", "program": "our DFT code", "known_error": "In our tests on over 100 crystals, our DFT code's and VASP's mean charges of an element differed by 0.01 e in the median, and by about 0.3 e at most, in perchlorates, where our DFT code's match a calculation with all the electrons."}, "notes": ["A Bader charge is not an oxidation state: in a salt it's usually smaller, and in an alloy it also counts how the atoms share the space.", "Our own script averages the atoms' charges, and gives any maximum of the density on a bond between two like atoms of a non-metal or metalloid to those atoms.", "Electrons between the atoms, as in an electride, count as an atom's unless the density has a maximum there."], "values": {"mean_charges_e": {"Sc": 1.43, "Ru": -1.93, "In": -0.46}, "mean_basin_volumes_Å3": {"Sc": 11.7, "Ru": 25.5, "In": 27.2}}, "structure": {"cell": {"a": 3.217, "c": 19.963}, "sites": [["Sc", "4e", 0, 0, 0.4226], ["Ru", "2a", 0, 0, 0], ["In", "4e", 0, 0, 0.1912]], "relaxed_in": "r²SCAN", "starting_structure": "a calculated one from the Alexandria database"}, "ground_state": {"method": "r²SCAN", "program": "our DFT code", "energy_above_hull_meV_per_atom": 95, "magnetic_order": "none"}, "run_times": {"this_property": ["Our DFT code, r²SCAN single point with Bader charges (5 atoms, 1,125 k-points): 18 s on 4 vCPUs (Intel Xeon)."]}}